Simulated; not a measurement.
{"formula": "BaNi2(AsO4)2", "space_group": "R-3", "property": "lattice thermal conductivity", "of": {"temperature_K": 600}, "method": {"name": "the phonons' Boltzmann equation with three-phonon, four-phonon and isotope scattering but none by spins, and wave-like tunnelling between branches, on forces from r²SCAN+U", "program": "The DFT code, phono3py 4.13 and FourPhonon 1.3, with our own scripts for the force constants", "known_error": "In our test of r²SCAN near 300 K on 7 crystals with such strongly damped phonons, it was typically a factor of 1.4 from the measured value, and mostly too low. None of those was a metal or a magnet, or held hydrogen."}, "notes": ["The conductivity is a mean over directions, for the perfect lattice as it is at 0 K, whether or not that survives to this temperature.", "The force constants were fitted to the forces in 54 randomly displaced supercells, with Born charges found by perturbation theory with PBEsol+U, on the crystal as relaxed in that, with a U of 6.2 eV on Ni.", "The strongest bonds set the cubic forces' share, which says little of a loosely held atom.", "The carriers' medians are weighted by the heat that each mode carries, and that of the free path needn't be the product of the other two. These medians follow whichever modes still carry the heat, so more scattering can raise them.", "The carriers' speed along a direction is only its part that way, and the figures that name no direction are of the mean.", "Branches are counted from the lowest at each wavevector.", "The phonons' mesh has 729 wavevectors, and a listed mode's share of the heat is that of all its equivalent wavevectors together. The modes nearest Γ also stand for the longer waves that the mesh misses, so their shares, and those of the lowest frequencies, depend on the mesh.", "Tunnelling between branches is in the conductivity, and is left out of the shares of the heat and of the medians.", "The grains' walls are taken to scatter every phonon. The values by axis within one grain have the bulk crystal's tunnelling.", "An element's sites are numbered in the order in which the structure lists them.", "The heat capacity and the diffusivity too are the vibrations' alone.", "Wavevectors q are in the reciprocal axes of the conventional cell.", "The remaining notes are on the crystal's structure and ground state.", "In our tests on oxides of divalent Mn or Ni, the gap in r²SCAN with a U was mostly too narrow, by up to 1.8 eV.", "r²SCAN+U can choose the wrong magnetic order, or give one to a crystal that really has none."], "caution": "Some of these results are doubtful; see the notes after them.", "values": {"conductivity_W_per_m_K": 2.0, "conductivity_by_axis_W_per_m_K": {"a": 2.4, "b": 2.4, "c": 1.1}, "isotopically_pure_conductivity_W_per_m_K": 2.0, "conductivity_in_100_nm_grains_W_per_m_K": 1.8, "conductivity_by_axis_within_one_100_nm_grain_W_per_m_K": {"a": 2.2, "b": 2.2, "c": 0.94}, "frequency_below_which_heat_is_carried_in_100_nm_grains_cm-1": {"50%": 71, "90%": 241}, "percent_of_heat_by_the_lowest_three_branches_in_100_nm_grains": 53, "lattice_thermal_diffusivity_mm2_per_s": 0.68, "isochoric_heat_capacity_MJ_per_m3_K": 2.93, "heat_carriers": {"median_free_path_nm": 7.4, "median_speed_km_per_s": 2.6, "median_lifetime_ps": 3.1, "percent_of_heat_capacity_that_carries_half_the_heat": 1.2}, "heat_carriers_along_the_best_direction": {"median_speed_km_per_s": 2.1, "median_lifetime_ps": 2.5, "percent_of_heat_capacity_that_carries_half_the_heat": 0.77}, "heat_carriers_along_the_worst_direction": {"median_speed_km_per_s": 1.5, "median_lifetime_ps": 5.0, "percent_of_heat_capacity_that_carries_half_the_heat": 0.25}, "frequency_below_which_heat_is_carried_cm-1": {"50%": 58, "90%": 209}, "percent_of_heat_by_frequency_cm-1": {"0 to 50": 39, "50 to 100": 25, "100 to 150": 19, "150 to 200": 6, "200 to 250": 3, "250 to 300": 2, "300 to 350": 0, "350 to 400": 2, "over 400": 5}, "percent_of_heat_by_branch": {"1": 22, "2": 16, "3": 21, "4": 3, "5": 7, "6": 12, "7 to 39": 19}, "modes_that_carry_the_most_heat": [{"branch": 3, "at": "q = (1/9, 0, 0)", "equivalent_wavevectors": 6, "frequency_cm-1": 50, "speed_km_per_s": 5.2, "lifetime_ps": 7.0, "percent_of_heat": 5.2}, {"branch": 3, "at": "q = (1/9, 0, 1/3)", "equivalent_wavevectors": 6, "frequency_cm-1": 52, "speed_km_per_s": 4.8, "lifetime_ps": 6.7, "percent_of_heat": 3.5}, {"branch": 2, "at": "q = (1/9, 0, 0)", "equivalent_wavevectors": 6, "frequency_cm-1": 28, "speed_km_per_s": 3.2, "lifetime_ps": 12, "percent_of_heat": 3.3}, {"branch": 2, "at": "q = (0, 1/9, 1/3)", "equivalent_wavevectors": 6, "frequency_cm-1": 29, "speed_km_per_s": 2.9, "lifetime_ps": 16, "percent_of_heat": 2.9}, {"branch": 3, "at": "q = (0, 1/9, 1/3)", "equivalent_wavevectors": 6, "frequency_cm-1": 55, "speed_km_per_s": 5.1, "lifetime_ps": 5.0, "percent_of_heat": 2.9}, {"branch": 1, "at": "q = (0, 1/9, 1/3)", "equivalent_wavevectors": 6, "frequency_cm-1": 24, "speed_km_per_s": 2.5, "lifetime_ps": 20, "percent_of_heat": 2.8}, {"branch": 3, "at": "q = (0, 0, 1/3)", "equivalent_wavevectors": 2, "frequency_cm-1": 16, "speed_km_per_s": 3.3, "lifetime_ps": 48, "percent_of_heat": 2.3}, {"branch": 1, "at": "q = (1/9, 0, 0)", "equivalent_wavevectors": 6, "frequency_cm-1": 25, "speed_km_per_s": 3.0, "lifetime_ps": 8.7, "percent_of_heat": 2.1}], "heat_capacity_weighted_anharmonic_linewidth_percent_of_frequency": 4.5, "cubic_forces_at_classical_thermal_displacements_percent_of_harmonic": 22, "four_phonon_percent_of_heat_carrying_phonons_scattering": 15, "tunnelling_percent_of_conductivity": 21}, "structure": {"cell": {"a": 4.961, "c": 23.678}, "sites": [["Ba", "3a", 0, 0, 0], ["Ni", "6c", 0, 0, 0.1688], ["As", "6c", 0, 0, 0.4268], ["O", "6c", 0, 0, 0.3566], ["O", "18f", 0.01, 0.3341, 0.1157]], "relaxed_in": "r²SCAN+U (U = 2.4 eV on Ni)", "starting_structure": "a measured one from the Crystallography Open Database"}, "ground_state": {"method": "r²SCAN+U", "program": "dft", "energy_above_hull_meV_per_atom": 0, "magnetic_order": "antiferromagnetic"}, "notes_on_the_results": {"notes": ["The forces are those of the antiferromagnetic state that was calculated, at 0 K. Its spins then have less symmetry than the crystal, so the fit averages the force constants over their domains, and misses the harmonic forces by 0.8%. Heat that the spins carry is left out, and so is their scattering of phonons. That scattering would lower the lattice's part, above all where the spins are disordered. In our test at 300 K, MnF₂, MnO and MnTe, and NiO and Fe₂O₃ with a U, came out at 0.7 to 1.4 times their measured conductivities, but Cr₂O₃ at 3.4 times.", "The conductivity would be 16% higher without four-phonon scattering, and unchanged in the relaxation-time approximation.", "Our own correction for the longest sound waves, which phono3py's mesh samples poorly, gives 9% of the conductivity.", "Tunnelling isn't calculated again for the mean values without four-phonon scattering, with one isotope of each element and in grains, but is held at 0.42 W/(m K).", "By the fitted force constants, the lowest optical mode at Γ is 77 cm⁻¹, moving the atoms mostly perpendicular to c, with 73% of its kinetic energy on Ba and 12% on Ni; and the lowest mode of the waves that double the cell, at q = (0, 0, 3/2), is 52 cm⁻¹, moving the atoms mostly perpendicular to c, with 36% of its kinetic energy on Ni, 34% on As and 30% on O (28% on O2).", "At 600 K its phonons are strongly damped. Heat then also shifts their frequencies, which is left out, and can change the value by a third or more.", "A separate calculation of its harmonic spectrum, by frozen waves, found no imaginary mode at its own wavevectors."]}, "run_times": {"this_property": ["Drawing of randomly displaced supercells: 3 s on 4 vCPUs (Intel Xeon).", "r²SCAN+U single point, 58 runs (spin-polarised): from 23 s (78 atoms, 4 k-points) to 89 s (130 atoms, 4 k-points) on 16 vCPUs (AMD EPYC), summing to 43 min.", "PBEsol+U single point, 2 runs (26 atoms, spin-polarised): 11 s (36 k-points) and 24 s (128 k-points) on 16 vCPUs (AMD EPYC).", "PBEsol+U relaxation (26 atoms, 36 k-points, spin-polarised, 6 steps): 26 s on 16 vCPUs (AMD EPYC).", "PBEsol+U single point with band energies, 2 runs (26 atoms, 128 k-points, spin-polarised): 30 s (bands at 7 k-points) and 77 s (bands at 136 k-points) on 16 vCPUs (AMD EPYC).", "PBEsol+U DFPT permittivity and Born charges with their ground state (26 atoms, 36 k-points, 96-point k-mesh for the field's response in a reduced basis, spin-polarised): 5.9 min on 16 vCPUs (AMD EPYC).", "phono3py and FourPhonon, phonon Boltzmann transport with three-phonon scattering and randomly sampled four-phonon processes, after a fit of force constants to given forces (13 atoms, 729 three-phonon q-points): 6.2 min on 16 vCPUs (AMD EPYC).", "Together these used 15 vCPU-hours."]}}